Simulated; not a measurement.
{"formula": "NbNiPd", "space_group": "Cmcm", "property": "orbital make-up of the electronic states", "method": {"name": "r²SCAN, with Löwdin's projections of the states", "program": "our DFT code", "known_error": "In our tests on 61 crystals, our DFT code and VASP agreed within 0.05 eV on a centre and 1 point on a share nine times in ten, but another choice of orbitals often changes a share by 10 to 60% of itself, and typically moves a centre by 0.1 eV, or by 0.3 for an early metal's d and 0.7 for a metal's p."}, "notes": ["Our DFT code projects the states on free atoms' orbitals, made orthogonal by Löwdin's method, and our own script averages over energy, so counts and shares are approximate.", "A shell's centre is the mean energy of the middle 80% of its filled states, over all its element's atoms, and its marks are the means around their 10% and 90% points. Its count includes its share of the bonds, so a formally empty shell has one too.", "Energies are from the Fermi level, and states are counted down to −12 eV, or −17 for Nb 4d. A shell may have gaps between its marks, so its centre is a mean and needn't be a level. Weight in a distant band can pull a mark far out, and the centre too.", "Densities of states are of both spins, and are converged to about 5%, except beside narrow peaks and in dips. Those at the Fermi level are averaged over about 0.1 eV, so beside a steep edge they take in its tail.", "The rest of the states lies in shells that aren't named, such as most elements' outer s, or in no orbital, as between the atoms. Most metals' empty p shells aren't projected on, so their neighbours' counts and shares take in part of that weight."], "structure": {"cell": {"a": 2.761, "b": 14.022, "c": 4.387}, "sites": [["Nb", "4c", 0, 0.1038, 0.25], ["Ni", "4c", 0, 0.4493, 0.25], ["Pd", "4c", 0, 0.7846, 0.25]], "relaxed_in": "r²SCAN", "starting_structure": "a calculated one from the Alexandria database"}, "values": {"filled_shells": {"Nb 4d": {"electrons_per_atom": 4.3, "centre_eV": -2.68, "lower_mark_eV": -5.1, "upper_mark_eV": -0.5}, "Ni 3d": {"electrons_per_atom": 8.8, "centre_eV": -2.11, "lower_mark_eV": -3.7, "upper_mark_eV": -0.9}, "Pd 4d": {"electrons_per_atom": 9.2, "centre_eV": -3.53, "lower_mark_eV": -5.3, "upper_mark_eV": -1.5}}, "states_at_the_fermi_level_per_eV_per_atom": 0.55, "mean_states_per_eV_per_atom_in_ranges_from_the_fermi_level": {"−1.5 to 0 eV": 1.18, "−0.3 to 0 eV": 0.59, "0 to 0.3 eV": 0.55, "0 to 1.5 eV": 0.59}, "shares_at_the_fermi_level_percent": {"Nb 4d": 49, "Ni 3d": 26, "Pd 4d": 13, "the rest": 12}, "states_at_the_fermi_level_per_eV_per_atom_of_its_element": {"Nb 4d": 0.81, "Ni 3d": 0.43, "Pd 4d": 0.21}}, "ground_state": {"method": "r²SCAN", "program": "our DFT code", "energy_above_hull_meV_per_atom": 15, "magnetic_order": "none"}, "notes_on_the_results": {"notes": ["Within 1.5 eV of the Fermi level the density of states, per eV and atom and averaged over about 0.1 eV, is highest (2.45) at −1.35 eV. Within 1.5 eV of the Fermi level it is lowest (0.52) at +1.35 eV."]}, "run_times": {"this_property": ["Our DFT code, r²SCAN single point with density of states (6 atoms, 1,352 k-points, 8,640-point k-mesh for the density of states): 28 s on 16 vCPUs (AMD EPYC)."]}}